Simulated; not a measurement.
{"material": "amorphous Sb₂₄Se₂₈Te₂₈S₂₀", "family": "infrared chalcogenide glasses", "design": {"base": "Se", "second": "Te", "second_percent": 28, "third": "S", "third_percent": 20, "fourth": "Sb", "fourth_percent": 24}, "nominal_atomic_percent": {"S": 20.0, "Sb": 24.0, "Se": 28.0, "Te": 28.0}, "method": "One cell of this glass. A learned potential (a NEP) made a melt of about 100 atoms at 1400 K. The DFT code then cooled it on r²SCAN+rVV10's own forces, from 1200 to 300 K at 14 K/ps under 0.3 GPa, at Γ, with large-core PAW datasets, a cutoff of 300 eV, a smearing of 0.15 eV, steps of 7 fs and a loose convergence of the electrons. It then relaxed the atoms and the volume at 0 K, with its usual datasets. One cell's values scatter about the glass's. The load was chosen to bring six trial glasses near their measured densities when a learned potential cooled them. So fast a quench leaves more disorder than a real glass has, and the composition may really crystallise or unmix. The DFT code calculated the cells in r²SCAN+rVV10 at Γ, without spin. A cell counts as relaxed if no force is over 0.15 eV/Å. A learned potential proposes how the ions follow a strain or a field, and directions in which it slides are pinned. That can leave one cell's modulus a fifth too high. The moduli are Voigt's averages, an upper bound. Neighbours are counted within 0.4 Å of the sum of their covalent radii but not across four-membered rings, and their means are over the atoms. The mean bond length averages each kind of bond's median. The formation energy is from the elements' crystals, in the same build and at the same cutoff but on their own k-meshes, with no correction. The electrons' responses are plain r²SCAN's. ε∞ and the Born charges are by perturbation theory, on a shifted 2×2×2 mesh. The spectrum is the DFT code's, of independent electrons on a 2×2×2 mesh, with the empty bands raised by HSE06's shift. Tauc's line is fitted where α is 100,000 to 400,000 per cm. The index is at 1550 nm, from that spectrum alone. The index leaves out the defects' absorption, below the Tauc gap or under 0.25 eV in r²SCAN. From that cut up to the foot of the range of Tauc's fit, or to 0.2 eV above the cut if that is higher, ε₂ is capped by a curve of Tauc's form, (1 − cut/E)², which is scaled to meet the spectrum there, so that ε₂ falls to zero with no step. That shape is a choice. The cut, and the share of ε₂ that the cap keeps, are the whole glass's. A nearly gapless cell's index can be a fifth from the others'. In plain r²SCAN this cell's gap is 0.79 eV at Γ, but 0.73 eV on the spectrum's mesh, so a gap at Γ overstates its band gap.", "check_against_measurements": "None of these values has been checked against measurements.", "atoms_in_the_cell": {"S": 20, "Sb": 24, "Se": 28, "Te": 28}, "density_g_per_cm3": 4.967, "youngs_modulus_gpa": null, "mean_coordination": 2.32, "mean_bond_length_angstrom": 2.605, "formation_energy_ev_per_atom": -0.071, "static_dielectric_constant": 22.519, "refractive_index": 3.355, "tauc_gap_ev": 1.069, "bulk_modulus_gpa": null, "shear_modulus_gpa": null, "electronic_dielectric_constant": 11.115, "hse06_gap_between_levels_at_gamma_ev": 1.156, "failures": [], "structure_relaxed_by_dft": {"cubic_cell_side_angstrom": 14.62, "positions_angstrom": {"S": [[12.309, 6.556, 4.418], [3.785, 1.013, 9.838], [8.65, 11.727, 4.108], [6.405, 2.909, 11.438], [12.764, 4.854, 8.466], [6.761, 6.674, 5.187], [11.269, 2.609, 5.787], [9.235, 8.272, 10.861], [1.273, 11.439, 4.446], [11.647, 14.529, 13.47], [0.558, 11.159, 6.371], [0.821, 5.492, 12.037], [4.153, 10.85, 6.94], [5.147, 14.587, 13.079], [14.557, 2.371, 10.542], [8.193, 6.548, 8.272], [13.217, 3.511, 13.944], [0.556, 8.09, 2.427], [9.062, 3.187, 8.744], [6.774, 0.085, 3.769]], "Sb": [[9.043, 1.697, 4.933], [2.72, 4.582, 10.756], [8.756, 8.205, 5.033], [4.051, 13.41, 8.695], [10.802, 2.994, 14.153], [3.676, 4.822, 3.744], [7.695, 4.505, 7.05], [14.359, 6.672, 8.91], [7.289, 5.8, 2.829], [8.591, 13.438, 2.289], [12.002, 12.119, 12.431], [0.267, 8.988, 12.19], [5.101, 1.189, 0.581], [14.433, 2.98, 8.146], [1.982, 9.252, 7.22], [13.301, 4.231, 11.594], [6.024, 1.865, 9.184], [10.887, 12.186, 5.178], [2.44, 9.322, 1.355], [2.42, 12.699, 13.066], [0.227, 6.548, 0.533], [5.021, 9.239, 4.372], [7.366, 0.844, 12.381], [9.05, 4.651, 10.728]], "Se": [[4.264, 3.529, 14.278], [10.411, 2.551, 11.614], [14.042, 3.578, 2.824], [4.796, 0.117, 6.546], [2.183, 10.973, 10.528], [6.558, 12.78, 9.302], [9.897, 12.685, 10.936], [14.264, 7.737, 6.632], [3.483, 7.077, 10.656], [4.664, 7.921, 2.149], [7.766, 1.667, 0.2], [2.346, 7.608, 14.016], [5.358, 9.311, 7.966], [5.953, 3.624, 3.302], [2.728, 2.995, 5.419], [10.423, 0.455, 3.101], [13.612, 13.678, 11.095], [2.477, 14.031, 0.783], [9.813, 5.477, 14.001], [11.816, 9.799, 4.619], [13.041, 7.835, 13.696], [9.482, 4.336, 3.101], [4.24, 10.817, 13.743], [5.284, 4.103, 8.148], [10.666, 10.823, 7.37], [1.774, 4.989, 8.304], [2.745, 8.181, 5.025], [12.951, 9.996, 10.554]], "Te": [[0.289, 11.107, 14.084], [0.729, 0.988, 14.351], [1.106, 14.614, 8.151], [11.223, 6.077, 2.328], [11.074, 6.749, 10.499], [12.605, 10.09, 2.172], [8.921, 14.333, 7.005], [4.323, 11.838, 3.252], [7.238, 4.884, 14.25], [0.019, 11.89, 9.573], [13.408, 13.902, 6.814], [14.425, 5.221, 4.789], [11.733, 1.362, 7.782], [9.755, 9.305, 13.087], [14.209, 12.421, 3.057], [6.208, 7.371, 13.669], [6.024, 7.112, 10.922], [8.303, 11.587, 12.621], [12.978, 0.066, 0.828], [10.205, 6.584, 6.815], [14.055, 1.346, 4.164], [6.677, 13.168, 5.651], [6.106, 10.402, 10.264], [8.201, 10.028, 7.198], [2.126, 0.881, 4.162], [2.401, 3.768, 1.429], [5.773, 11.825, 0.926], [10.546, 11.419, 0.922]]}}, "notes_on_the_results": {"why_null": "Values of youngs_modulus_gpa, bulk_modulus_gpa and shear_modulus_gpa that aren't known to be sound are left out."}, "run_times": ["melt and quench on a learned NEP in LAMMPS, and an anneal on PET-MAD-S 1.6, of which only 4 hot melts are used here, 6 runs (100 atoms): 742 to 1,249 s each on 4 vCPUs (AMD EPYC, Intel Xeon).", "r²SCAN+rVV10 dynamics in the DFT code, for one of a quench's four stages, 16 runs (100 atoms): 267 to 467 s each on one H100.", "r²SCAN+rVV10 relaxation, 4 runs (100 atoms): 127 to 464 s each on 8 vCPUs (AMD EPYC, Intel Xeon).", "r²SCAN optical spectrum and HSE06 levels in the DFT code, 4 runs (100 atoms): 135 to 354 s each on 16 vCPUs (AMD EPYC, Intel Xeon).", "r²SCAN+rVV10 elastic constants in the DFT code, with the ions' moves proposed by the learned potential PET-MAD-S 1.6, 4 runs (100 atoms): 178 to 267 s each on 16 vCPUs (AMD EPYC, Intel Xeon).", "r²SCAN response to a field in the DFT code, 3 runs (100 atoms): 24 to 26 s each on one H100.", "r²SCAN+rVV10 force constants in the DFT code, along moves proposed by the learned potential PET-MAD-S 1.6, 3 runs (100 atoms): 162 to 184 s each on 16 vCPUs (AMD EPYC)."]}